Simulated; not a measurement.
{"formula": "HfTiN", "space_group": "P3m1", "property": "electric field gradients and quadrupole couplings", "method": {"name": "r²SCAN", "program": "dft", "known_error": "In our tests on 74 crystals, none a known magnet or with a U, 83 quadrupole couplings lay typically 10% from the measured ones, but small ones can be far off, and in four salts with nearly degenerate d orbitals Fe's Mössbauer splittings were mostly 1.6 to 3 times too large."}, "notes": ["The gradients are for atoms at rest. Vzz is the tensor's principal value of largest size. A coupling is the size of eQVzz/h, for the isotope's tabulated quadrupole moment Q (Stone, IAEA, INDC(NDS)-0833, 2021).", "Spin–orbit coupling is left out, which can move the gradients at and beside Hf. In our tests it moved some heavy elements' by next to nothing, and Bi's in Bi₂Se₃ by over half.", "The gradients are those of the magnetic state, whose order, uneven filling of the orbitals or slight distortion can give a site a gradient or an asymmetry that the structure's symmetry forbids. Where it makes a site's atoms differ, the largest is given. An NQR line leaves out the hyperfine field of that order, which would split it."], "caution": "Some of these results are doubtful; see the notes after them.", "structure": {"cell": {"a": 3.122, "c": 4.969}, "sites": [["Hf", "1a", 0, 0, 0], ["Ti", "1b", "1/3", "2/3", 0.4912], ["N", "1c", "2/3", "1/3", 0.2644]], "relaxed_in": "r²SCAN", "starting_structure": "a calculated one from the Alexandria database"}, "values": {"sites": {"Hf": {"Vzz_1e21_V_per_m2": -0.46, "asymmetry": 0.0, "isotope": "177Hf", "quadrupole_coupling_size_MHz": 37.8, "highest_NQR_line_MHz": 8.1}, "Ti": {"Vzz_1e21_V_per_m2": -1.51, "asymmetry": 0.0, "isotope": "49Ti", "quadrupole_coupling_size_MHz": 8.99, "highest_NQR_line_MHz": 1.93}, "N": {"Vzz_1e21_V_per_m2": -0.16, "asymmetry": 0.0, "Vzz_axis": "along c", "isotope": "14N", "quadrupole_coupling_size_MHz": 0.081, "highest_NQR_line_MHz": 0.061}}}, "ground_state": {"method": "r²SCAN", "program": "dft", "energy_above_hull_meV_per_atom": 65, "magnetic_order": "ferromagnetic", "kind_of_order_is_decided_in_this_method": false}, "notes_on_the_results": {"notes": ["By Löwdin's projections, N's p orbital along the axis of Vzz holds 1.41 electrons, and the two across it 1.41 each on average. These counts move charge from anions to cations, so they compare only between sites with like neighbours, and to about 0.03 electron. In our tests an imbalance of under 0.2 electron followed the gradient poorly.", "At Hf and Ti, a coarser mesh of k-points may change the gradient by up to a quarter, or by 0.04 × 10²¹ V/m² where it is small.", "The remaining notes are on the crystal's structure and ground state.", "Another structure of this formula, one from OQMD in space group Cmmm, lies 46 meV per atom below the crystal.", "The magnetic order is undecided, since the lowest states are too close to rank with confidence. DFT often gives a metal weak moments that the real one lacks, so this one's may not be real."]}, "run_times": {"this_property": ["r²SCAN single point with electric field gradients, 2 runs (3 atoms, spin-polarised): 73 s (11,475 k-points) and 2.6 min (29,808 k-points) on 16 vCPUs (AMD EPYC).", "r²SCAN single point (3 atoms, 6,048 k-points, spin-polarised): 2.3 min on 4 vCPUs (AMD EPYC).", "Together these used 70 vCPU-minutes."]}}